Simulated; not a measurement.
{"formula": "GeO2", "space_group": "P3_121", "property": "relaxed structure and ground state", "method": {"name": "optB88-vdW", "program": "VASP 6.6.1", "in_general": "The crystal is relaxed with density functional theory in VASP, a plane-wave PAW code, using optB88-vdW, a nonlocal van der Waals functional, with spin. DFT starts from a learned potential's guess (PET-MAD or PET-OMat) where that lies near the starting structure, and from the starting structure too where the guess goes far. A few collinear magnetic orders are tried wherever a moment survives, and the relaxation keeps the starting symmetry unless such an order lowers it. All this is at 0 K, for perfectly ordered crystals, without zero-point energy, spin–orbit coupling or a Hubbard U. VASP gives the energies, forces and stresses, and our own optimiser moves the atoms and the cell, with the stress corrected for the finite cutoff."}, "structure": {"cell": {"a": 4.969, "c": 5.72}, "sites": [["Ge", "3a", 0.4474, 0, "1/3"], ["O", "6c", 0.0807, 0.6908, 0.4189]], "relaxed_in": "optB88-vdW", "starting_structure": "a measured one from the Crystallography Open Database", "before_relaxation": {"space_group": "P3_121", "cell": {"a": 4.989, "c": 5.653}, "sites": [["Ge", "3a", 0.4512, 0, "1/3"], ["O", "6c", 0.0952, 0.6978, 0.4238]]}}, "values": {"volume_Å3_per_atom": 13.59, "density_g_per_cm3": 4.26, "formation_energy_eV_per_atom": -1.727, "band_gap_eV": 3.21, "least_direct_gap_eV": 3.25, "magnetic_order": "none"}, "measured": ["Measured at 298 K: a = 4.989 Å and c = 5.653 Å (Lignie et al., Journal of Applied Crystallography, 2012; COD 2300365). The relaxed volume is 0.4% larger. In the measured cell, the relaxed fractional coordinates put every atom within 0.07 Å of its measured place."], "notes_on_the_results": {"notes": ["Relaxed GeO₂: space group P3_121, 9 atoms in the primitive cell, 13.59 Å³ per atom, 4.26 g/cm³", "Neighbours: Ge has 4 O at 1.77 Å [GeO₄ tetrahedron, angles 105 to 114°]. O has 2 Ge at 1.77 Å (127° apart). The shortest Ge–Ge distance is 3.16 Å.", "Formation energy: −1.727 eV per atom, from Ge (space group Fd-3m) and O₂ molecules.", "Magnetism: no moments survive from a start with parallel spins.", "Band gap (optB88-vdW): 3.21 eV, indirect, from a point near k = (0.24, 0.24, 0) to Γ. The least direct gap is 3.25 eV, at Γ. Here k is in the reciprocal axes of the conventional cell."]}, "run_times": {"this_calculation": ["VASP, optB88-vdW single point, 2 runs (9 atoms): 30 s (180 k-points) and 90 s (4×4×4 k-mesh, spin-polarised, light settings) on 16 vCPUs (AMD EPYC).", "The learned potential PET-OMat, finite-difference Hessian to precondition DFT's relaxation (9 atoms): 7 s on 4 vCPUs (AMD EPYC).", "VASP, optB88-vdW relaxation (9 atoms, 4×4×4 k-mesh, 4 steps): 2.6 min on 16 vCPUs (Intel Xeon).", "VASP, optB88-vdW single point with band energies (9 atoms, 100 k-points, bands at 127 k-points): 76 s on 16 vCPUs (Intel Xeon).", "Together these used 94 vCPU-minutes."]}}